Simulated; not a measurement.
{"formula": "Cs2S3", "space_group": "Cmc2_1", "property": "lattice thermal conductivity", "of": {"temperature_K": 300}, "method": {"name": "the phonons' Boltzmann equation with three-phonon, four-phonon and isotope scattering, and wave-like tunnelling between branches, on forces from r²SCAN+rVV10", "program": "The DFT code, phono3py 4.13 and FourPhonon 1.3, with our own scripts for the force constants", "known_error": "In our test of r²SCAN near 300 K on 7 crystals with such strongly damped phonons, it was typically a factor of 1.4 from the measured value, and mostly too low."}, "notes": ["The conductivity is a mean over directions, for the perfect lattice as it is at 0 K, whether or not that survives to this temperature.", "The force constants were fitted to the forces in 142 randomly displaced supercells, with Born charges found by perturbation theory with r²SCAN.", "The strongest bonds set the cubic forces' share, which says little of a loosely held atom.", "The carriers' medians are weighted by the heat that each mode carries, and that of the free path needn't be the product of the other two. These medians follow whichever modes still carry the heat, so more scattering can raise them.", "Branches are counted from the lowest at each wavevector.", "The phonons' mesh has 810 wavevectors, and a listed mode's share of the heat is that of all its equivalent wavevectors together. The modes nearest Γ also stand for the longer waves that the mesh misses, so their shares, and those of the lowest frequencies, depend on the mesh.", "Tunnelling between branches is in the conductivity, and is left out of the shares of the heat and of the medians.", "An element's sites are numbered in the order in which the structure lists them.", "Wavevectors q are in the reciprocal axes of the conventional cell.", "The remaining notes are on the crystal's structure and ground state.", "The gap in r²SCAN+rVV10 is typically 20 to 30% too narrow, by our tests."], "caution": "Some of these results are doubtful; see the notes after them.", "values": {"conductivity_W_per_m_K": 0.68, "conductivity_by_axis_W_per_m_K": {"a": 0.68, "b": 0.8, "c": 0.57}, "isotopically_pure_conductivity_W_per_m_K": 0.68, "conductivity_in_100_nm_grains_W_per_m_K": 0.56, "conductivity_by_axis_within_one_100_nm_grain_W_per_m_K": {"a": 0.57, "b": 0.67, "c": 0.45}, "frequency_below_which_heat_is_carried_in_100_nm_grains_cm-1": {"50%": 27, "90%": 55}, "percent_of_heat_by_the_lowest_three_branches_in_100_nm_grains": 72, "lattice_thermal_diffusivity_mm2_per_s": 0.59, "isochoric_heat_capacity_MJ_per_m3_K": 1.16, "heat_carriers": {"median_free_path_nm": 12, "median_speed_km_per_s": 1.4, "median_lifetime_ps": 8.2, "percent_of_heat_capacity_that_carries_half_the_heat": 1.3}, "frequency_below_which_heat_is_carried_cm-1": {"50%": 25, "90%": 50}, "percent_of_heat_by_frequency_cm-1": {"0 to 10": 11, "10 to 20": 28, "20 to 30": 25, "30 to 40": 17, "40 to 50": 9, "50 to 60": 4, "60 to 70": 1, "over 70": 5}, "percent_of_heat_by_branch": {"1": 32, "2": 21, "3": 23, "4": 4, "5": 3, "6": 4, "7 to 30": 13}, "modes_that_carry_the_most_heat": [{"branch": 3, "at": "q = (0, 1/5, 1/9)", "equivalent_wavevectors": 4, "frequency_cm-1": 20, "speed_km_per_s": 2.5, "lifetime_ps": 23, "percent_of_heat": 2.6}, {"branch": 3, "at": "q = (1/9, 0, 0)", "equivalent_wavevectors": 2, "frequency_cm-1": 12, "speed_km_per_s": 2.5, "lifetime_ps": 43, "percent_of_heat": 2.4}, {"branch": 3, "at": "q = (0, 0, 1/9)", "equivalent_wavevectors": 2, "frequency_cm-1": 11, "speed_km_per_s": 2.4, "lifetime_ps": 49, "percent_of_heat": 2.2}, {"branch": 1, "at": "q = (0, 0, 1/9)", "equivalent_wavevectors": 2, "frequency_cm-1": 7, "speed_km_per_s": 1.4, "lifetime_ps": 130, "percent_of_heat": 2.1}, {"branch": 3, "at": "q = (0, 1/5, 0)", "equivalent_wavevectors": 2, "frequency_cm-1": 15, "speed_km_per_s": 2.5, "lifetime_ps": 25, "percent_of_heat": 1.9}, {"branch": 1, "at": "q = (1/9, 1/5, 1/9)", "equivalent_wavevectors": 8, "frequency_cm-1": 11, "speed_km_per_s": 1.5, "lifetime_ps": 28, "percent_of_heat": 1.8}, {"branch": 3, "at": "q = (1/9, 1/5, 1/9)", "equivalent_wavevectors": 8, "frequency_cm-1": 25, "speed_km_per_s": 2.5, "lifetime_ps": 9.3, "percent_of_heat": 1.8}, {"branch": 1, "at": "q = (1/9, 1/5, 0)", "equivalent_wavevectors": 4, "frequency_cm-1": 8, "speed_km_per_s": 1.4, "lifetime_ps": 50, "percent_of_heat": 1.8}], "heat_capacity_weighted_anharmonic_linewidth_percent_of_frequency": 6.0, "cubic_forces_at_classical_thermal_displacements_percent_of_harmonic": 27, "four_phonon_percent_of_heat_carrying_phonons_scattering": 15, "tunnelling_percent_of_conductivity": 13}, "structure": {"cell": {"a": 7.619, "b": 11.006, "c": 7.957}, "sites": [["Cs", "4a", 0, 0.0704, 0], ["Cs", "4a", 0, 0.3983, 0.7738], ["S", "4a", 0, 0.2938, 0.3053], ["S", "8b", 0.2204, 0.3346, 0.1599]], "relaxed_in": "r²SCAN+rVV10", "starting_structure": "a measured one from the Crystallography Open Database"}, "ground_state": {"method": "r²SCAN+rVV10", "program": "dft", "energy_above_hull_meV_per_atom": 0, "magnetic_order": "none"}, "notes_on_the_results": {"notes": ["The conductivity would be 19% higher without four-phonon scattering, and 1% lower in the relaxation-time approximation.", "Our own correction for the longest sound waves, which phono3py's mesh samples poorly, gives 10% of the conductivity.", "The grains' walls are taken to scatter every phonon. The conductivity in grains includes 0.09 W/(m K) of tunnelling, which was calculated again with the walls' scattering added to the modes' widths. The values by axis within one grain include tunnelling.", "Tunnelling isn't calculated again for the mean values without four-phonon scattering and with one isotope of each element, but is held at 0.09 W/(m K).", "By the fitted force constants, the lowest optical mode at Γ is 31 cm⁻¹, with 73% of its kinetic energy on Cs (47% on Cs2 and 26% on Cs1) and 27% on S (23% on S2); and the lowest mode of the waves that double the cell, at q = (1/2, 1/2, 0), is 23 cm⁻¹, with 76% of its kinetic energy on Cs (53% on Cs2 and 24% on Cs1) and 24% on S (17% on S2). Under 40 cm⁻¹ the fit can be off by tens of cm⁻¹, and can hide a weak instability. A mode can be low because its atoms are heavy, so these shares needn't show which atom is held most loosely.", "At 300 K its phonons are strongly damped. Heat then also shifts their frequencies, which is left out, and can change the value by a third or more.", "A separate calculation of its harmonic spectrum, by frozen waves, found no imaginary mode at its own wavevectors."]}, "run_times": {"this_property": ["Drawing of randomly displaced supercells: 1 s on 4 vCPUs (Intel Xeon).", "r²SCAN+rVV10 single point, 146 runs: from 7 s (30 atoms, 2×2×2 k-mesh) to 28 s (50 atoms, 18 k-points) on 16 vCPUs, summing to 27 min.", "r²SCAN DFPT permittivity and Born charges with their ground state (10 atoms, 48 k-points, further k-points of its own for the field's response): 23 s on 16 vCPUs (AMD EPYC).", "phono3py and FourPhonon, phonon Boltzmann transport with three-phonon scattering and randomly sampled four-phonon processes, after a fit of force constants to given forces (10 atoms, 810 three-phonon q-points): 3.6 min on 16 vCPUs (AMD EPYC).", "Together these used 8.3 vCPU-hours."]}}